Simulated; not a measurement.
{"formula": "Li2Pb2O3", "space_group": "P2_1/c", "property": "effective masses", "method": {"name": "r²SCAN+rVV10 without spin–orbit coupling or phonons, as the bare bands' conductivity masses, averaged over each edge's carriers at 300 K", "program": "The DFT code and BoltzTraP2 26.3.1", "known_error": "In our tests against HSE06 with spin–orbit coupling, r²SCAN's mean masses were 8% off for the electrons of 12 semiconductors and 13% off for the holes of nine, which were mostly too light."}, "notes": ["The layers lie in the bc plane.", "A carrier's mass is the harmonic mean over directions.", "The distance to the next band is the least at one k-point, among the states within 0.1 eV of the edge.", "Spin–orbit coupling on its heavy atoms can change the masses markedly.", "Coordinates of k are in the reciprocal axes of the conventional cell.", "The remaining notes are on the crystal's structure and ground state.", "The gap in r²SCAN+rVV10 is typically 20 to 30% too narrow, by our tests."], "caution": "Some of these results are doubtful; see the notes after them.", "structure": {"cell": {"a": 5.648, "b": 5.567, "c": 9.321, "beta": 126.14}, "sites": [["Li", "4e", 0.0863, 0.1417, 0.8477], ["Pb", "4e", 0.2811, 0.6825, 0.0614], ["O", "2a", 0, 0, 0], ["O", "4e", 0.0579, 0.5426, 0.1736]], "relaxed_in": "r²SCAN+rVV10", "starting_structure": "a calculated one from the Alexandria database"}, "values": {"electron_mass_mₑ": 0.73, "electron_masses_by_direction_mₑ": {"along b": 0.48, "at 12° from c": 0.79, "at 12° from the normal to the bc plane": 1.3}, "electron_mass_within_layers_mₑ": 0.6, "electron_density_of_states_mass_mₑ": 1.3, "effective_density_of_conduction_states_at_300_K_per_cm3": 3.5e+19, "conduction_bottom_at": "near k = (0.5, 0.41, 0.01)", "distance_to_the_next_conduction_band_eV": 0.0, "hole_mass_mₑ": 2.1, "hole_masses_by_direction_mₑ": {"at 11° from the normal to the bc plane": 1.1, "along b": 2.3, "at 11° from c": 26}, "hole_mass_within_layers_mₑ": 4.0, "hole_density_of_states_mass_mₑ": 4.0, "effective_density_of_valence_states_at_300_K_per_cm3": 2e+20, "valence_top_at": "zone-boundary point k = (0.5, 0, 0)", "distance_to_the_next_valence_band_eV": 0.13}, "ground_state": {"method": "r²SCAN+rVV10", "program": "dft", "energy_above_hull_meV_per_atom": 90, "magnetic_order": "none"}, "notes_on_the_results": {"notes": ["HSE06 puts the valence top at Γ, so the holes' masses may differ from these."]}, "run_times": {"this_property": ["r²SCAN+rVV10 single point with band energies, 6 runs (14 atoms, 36 k-points): from 8 s (bands at 67 k-points) to 20 s (bands at 279 k-points) on 16 vCPUs (Intel Xeon), summing to 80 s.", "r²SCAN+rVV10 single point with band energies (14 atoms, 36 k-points, bands at 2 k-points): 10 s on 4 vCPUs (Intel Xeon).", "BoltzTraP2, band interpolation and Boltzmann transport (14 atoms, 4 bands, 692 irreducible k-points): 35 s on 4 vCPUs (AMD EPYC).", "Together these used 24 vCPU-minutes."]}}